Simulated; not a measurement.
{"formula": "K6Na3GaSb4", "space_group": "P6_3/mmc", "property": "point defect", "of": {"defect": "interstitial H"}, "method": {"name": "r²SCAN+rVV10 supercell at one k-point, searched from several starting structures in PBEsol, corrected for its size, and set against HSE06's band edges", "program": "VASP 6.6.1, with our DFT code for the band edges and the permittivity, and pydefect 0.10.1 for the correction", "known_error": "Hydrogen's levels were 0.07 eV from measured ones on average in eight semiconductors; formation energies were 0.5 eV off for Schottky and Frenkel pairs, nearly all in halides, and a like calculation of neutral oxygen vacancies was 0.8 eV off."}, "notes": ["Charges from +1 to −1 were calculated, in a supercell of 56 atoms whose images lie 10.1 Å apart. There, at one mean-value k-point, away from Γ, VASP relaxed twelve defect structures with PBEsol, and then, with r²SCAN+rVV10, the best at each charge that the defect held. A relaxation stops, often at its first step in the second functional, once it is predicted to gain under 4 meV more in the first or 8 meV in the second, and that gain is counted. One that runs out of steps may have up to 50 meV left. The size correction (after Kumagai and Oba) uses a static permittivity of 9.8 to 12.2 by axis.", "H₂ is taken as no richer than at 1000 K and 1 bar, and all else is at 0 K.", "Only its likeliest places were calculated, so a lower one may have been missed. Only the nearest neighbours are listed, so longer bonds may be left out.", "The remaining notes are on the crystal's structure and ground state.", "Without spin–orbit coupling, a narrow gap in r²SCAN+rVV10 of a compound of Sb, Te, Hg or Tl can be too wide as well as too narrow."], "structure": {"cell": {"a": 10.103, "c": 10.422}, "sites": [["K", "12k", 0.208, 0.416, 0.5384], ["Na", "6h", 0.1153, 0.2306, 0.25], ["Ga", "2c", "1/3", "2/3", 0.25], ["Sb", "2a", 0, 0, 0], ["Sb", "6h", 0.482, 0.964, 0.25]], "relaxed_in": "r²SCAN+rVV10", "starting_structure": "a calculated one from the Materials Project"}, "values": {"host_band_gap_eV": 1.38, "stable_charges": [1, -1], "transition_levels": [{"charges": "+1/-1", "above_valence_band_eV": 0.77, "below_conduction_band_eV": 0.6}], "formation_energy_with_fermi_level_at_valence_band_top_eV": {"+1": 0.61, "0": 1.76, "-1": 2.16}, "formation_energy_with_fermi_level_in_mid_gap_eV": 1.3, "growth_for_these_energies": {"favours_the_defect": "most", "chemical_potentials_from_elements_at_0_K_eV": {"H": -0.71}, "in_equilibrium_with": ["H₂ gas at 1000 K and 1 bar"]}, "capture_of_a_carrier": {"charge_before": 0, "captures": "electron", "zero_phonon_line_eV": 0.98, "relaxation_energy_eV": 0.28, "mean_phonon_energy_meV": 20, "huang_rhys_factor": 13.8, "classical_barrier_to_nonradiative_capture_eV": 0.44, "emission_peak_if_radiative_eV": 0.7, "emission_width_at_300_K_eV": 0.29}}, "ground_state": {"method": "r²SCAN+rVV10", "program": "our DFT code", "energy_above_hull_meV_per_atom": 0, "magnetic_order": "none"}, "notes_on_the_results": {"notes": ["Aligned by the mean electrostatic potential, HSE06's valence-band top lies 0.16 eV below r²SCAN+rVV10's, and its conduction-band bottom 0.11 eV above r²SCAN+rVV10's, whose gap is 1.11 eV with the supercell's settings. These values leave out spin–orbit coupling, which narrows the ground state's gap by 0.07 eV. Unless it is said below, a deep level stays put while those edges move, so its depth changes by that edge's shift.", "The level (+1/−1) takes more than one electron at once (negative U), and there the charge 0 lies 0.38 eV higher.", "At a charge of +1, it has 1 Sb at 1.76 Å. At a charge of −1, it has 6 K at 2.79 to 3.04 Å and 2 Sb at 3.00 to 3.33 Å.", "At a charge of 0 the defect can capture an electron from the conduction-band bottom, which frees 0.98 eV. The atoms then move, by 3.1 amu^½ Å in mass-weighted distance, and give 0.28 eV to phonons, so the emission peaks at 0.70 eV. Of that relaxation, 0.06 eV is the correction for the cell's size, mostly for the ions' polarisation beyond it. The motion and its forces are only those within the cell. By the forces that set off that motion, the phonons' mean energy is 20 meV, and so the Huang–Rhys factor is 14. That makes the band 0.18 eV wide at half its height in the cold, and 0.29 eV at 300 K. The two states' parabolas cross 0.44 eV up, which is the classical barrier to capture without light. Any error in HSE06's gap passes into these energies. This capture is at the level (0/−1), 0.40 eV above the valence-band top and 0.98 eV below the conduction-band bottom. That isn't among the levels above, since the state at a charge of 0 misses being stable by 0.38 eV where it comes nearest. In that state, with one unpaired electron and 81% of the atoms' spin on three Sb, one H and one Ga, it has 1 Sb at 2.77 Å and 6 K at 2.87 to 3.20 Å. Stiff modes rule the phonons' mean energy, so the Huang–Rhys factor is a lower bound. In our tests in GaN, this method's emission peaks were 0.15 to 0.9 eV too low."]}, "run_times": {"this_property": ["Our DFT code, r²SCAN single point (28 atoms, 3×3×3 k-mesh): 24 s on 4 vCPUs (AMD EPYC).", "Our DFT code, r²SCAN single point (28 atoms, 4×4×4 k-mesh): 7 s on 16 vCPUs (AMD EPYC).", "Our DFT code, r²SCAN single point with band energies, 3 runs (28 atoms, 3×3×3 k-mesh): from 12 s (bands at 6 k-points) to 18 s (bands at 18 k-points) on 16 vCPUs (AMD EPYC), summing to 45 s.", "Our DFT code, r²SCAN single point with band energies (28 atoms, 3×3×3 k-mesh, bands at 4 k-points): 36 s on 4 vCPUs (AMD EPYC).", "Our DFT code, HSE06 single point with band energies (28 atoms, 2×2×2 k-mesh, bands at 1 k-point): 2.2 min on 32 vCPUs (AMD EPYC).", "Our DFT code, r²SCAN DFPT Γ-point phonons, permittivity and Born charges with their ground state (28 atoms, 3×3×3 k-mesh, 4×4×4 k-mesh for the density and further k-points of its own for the field's response): 5.2 min on 16 vCPUs (AMD EPYC).", "pydefect, finite-size charge corrections, 21 runs: 2 to 3 s each on 4 vCPUs (AMD EPYC), summing to 49 s.", "Its runs, timed or not, include those on the perfect crystal, and any on an element, but not those behind its hull of competing phases."]}}